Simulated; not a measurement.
{"formula": "Y5Mo2O12", "space_group": "P2_1/m", "property": "magnetic ground state among collinear orders", "method": {"name": "r²SCAN+U (U = 2.7 eV on Mo)", "program": "dft", "known_error": "On oxides and halides with a U in our tests, it told rightly whether a magnet has a net moment or is an antiferromagnet in 158 of 184, missed measured ordered moments by 0.3 μB on average, and gave an order to 10 of 11 that really have none."}, "notes": ["The moments are spins alone, and a site's is that within a sphere whose radius is about 0.4 of its atom's shortest bond. That holds only a third to three quarters of a 4d or 5d ion's spin.", "A label such as Mo2 counts that element's sites, in the structure's order.", "The gap in r²SCAN+U may be too narrow, but a U on Mo or W can also open a gap in a crystal that is really a metal.", "With a U, an order of the d orbitals can distort a crystal far more than it really does."], "caution": "Some of these results are doubtful; see the notes after them.", "structure": {"cell": {"a": 5.778, "b": 11.668, "c": 7.47, "beta": 90.04}, "sites": [["Y", "2e", 0.2452, 0.25, 0.1231], ["Y", "4f", 0.2517, 0.5552, 0.1111], ["Y", "4f", 0.2564, 0.5623, 0.6455], ["Mo", "2e", 0.0347, 0.25, 0.6267], ["Mo", "2e", 0.4845, 0.25, 0.6218], ["O", "2e", 0.2492, 0.25, 0.8274], ["O", "2e", 0.2634, 0.25, 0.4243], ["O", "2e", 0.7594, 0.25, 0.4374], ["O", "2e", 0.7591, 0.25, 0.8041], ["O", "4f", 0.0022, 0.5902, 0.3803], ["O", "4f", 0.0021, 0.5934, 0.8738], ["O", "4f", 0.4827, 0.5822, 0.3689], ["O", "4f", 0.4991, 0.5971, 0.8805]], "relaxed_in": "r²SCAN+U (U = 2.7 eV on Mo)", "starting_structure": "a calculated one from the Open Quantum Materials Database"}, "values": {"magnetic_order": "antiferromagnetic", "kind_of_order_is_decided_in_this_method": true, "net_moment_μB_per_formula_unit": 0.0, "site_moments_μB": {"Mo2": [0.79, -0.79], "Mo1": [0.27, -0.27], "O3": [0.04, -0.04]}, "list_of_orders_from_another_structure_or_filling": [{"order": "spins opposed in none of the Mo–Mo pairs at 2.48 Å, all at 3.23 Å, 2/5 at 6.16 Å and all at 7.51 Å (0.3 μB on only 3/4 of the Mo)", "energy_meV_per_magnetic_atom": -0.7}, {"order": "parallel spins (0.2 μB on Mo)", "energy_meV_per_magnetic_atom": 0}, {"order": "spins opposed in none of the Mo–Mo pairs at 2.48 Å, none at 3.23 Å, none at 6.16 Å and all at 7.51 Å (0.2 μB on Mo)", "energy_meV_per_magnetic_atom": 0.0}, {"order": "spins opposed in none of the Mo–Mo pairs at 2.48 Å, none at 3.23 Å, half at 6.16 Å and none at 7.51 Å (0.2 μB on Mo)", "energy_meV_per_magnetic_atom": 0.1}, {"order": "spins opposed in all of the Mo–Mo pairs at 2.48 Å, none at 3.23 Å, half at 6.16 Å and none at 7.51 Å (0.4 μB on Mo)", "energy_meV_per_magnetic_atom": 261}, {"order": "the ground state's order (spins opposed in all of the Mo–Mo pairs at 2.48 Å, none at 3.23 Å, half at 6.16 Å and all at 7.51 Å)", "energy_meV_per_magnetic_atom": 261}]}, "ground_state": {"method": "r²SCAN+U", "program": "dft", "energy_above_hull_meV_per_atom": 0}, "notes_on_the_results": {"notes": ["By their coarse meshes of k-points, the list's energies can be several meV off.", "The runs in the list of orders had another structure, spin state or filling of the orbitals than the ground state, so their energies don't measure the coupling of its spins.", "The crystal's relaxation began in space group Pmmn with 38 atoms in the primitive cell, and didn't keep that symmetry.", "Spins are opposed in all of the Mo2–Mo2 pairs at 5.78 Å and in 1/4 at 6.11 Å.", "This is the lowest state found from 20 collinear starts. The list's distances and energies, per magnetic atom, are from rougher runs with fewer k-points, on the structure to which parallel spins first relaxed. With the two compared states relaxed and with the full k-points, this state lies 5.9 meV per magnetic atom below the state whose large Mo spins are parallel. The order that is lowest in the list has no final run to set against this one, so the pattern of the opposed spins is in doubt. The list leaves out further states, from +0.2 up. In the list, the state at +261 is a metal. The atoms that count as magnetic here are half of the Mo.", "This order ends lower than in the list, after a relaxation that strains the crystal by up to 1.1% and shifts atoms by up to 0.11 Å.", "Parallel spins gain 134 meV per magnetic atom when they are relaxed from the opposed order's structure and larger moments. That shifts atoms by up to 0.11 Å, and the gain includes any tilts or other moves that come with it. The comparison of the orders is with that state.", "The electrons with a U may settle in several states, and this is the lowest that a search found in this cell. The orbitals with a U have less symmetry than the starting structure, and the atoms were free to follow.", "A U works against bonds between atoms of Mo or W, and favours moments in their place: in our tests with r²SCAN, it removed the pairs of MoO₂'s measured structure, and took the real La₂Mo₂O₇ from 9 to 67 meV per atom above the hull. Here such atoms have moments and lie near enough to bond, so those moments, the structure and any gap may be false."]}}